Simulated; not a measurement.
{"formula": "Al(OH)2At·2H2O", "space_group": "C2/c", "property": "relaxed structure and formation energy", "method": {"name": "r²SCAN+rVV10", "program": "our DFT code", "known_error": "On molecular and organic crystals with hydrogen in our tests, none with a Hubbard U, it put 14 formation energies 0.1 eV per atom below their measured enthalpies, and made volumes 5% too small, on average."}, "notes": ["A learned potential took the relaxation's first steps, and DFT finished it. No distortion of lower symmetry was looked for, except any that an order of spins or orbitals brings, so the crystal may be unstable against one.", "The values with spin–orbit coupling rest on a further run, with no atom moved. All the others leave it out. In our tests on six compounds, our DFT code and VASP differed by 0.01 eV per atom on average in the coupling's effect on the formation energy.", "The hull is built from a list of measured and predicted phases of these elements, in the same method. Most of those were relaxed by a learned potential and then loosely by DFT, which in a few left the potential's cell as it was.", "The formation energy leaves out zero-point energy, which matters with so much hydrogen.", "A label such as O1 counts that element's sites, in the structure's order.", "Our list of phases has no other structure of this formula, so none was compared.", "Nearly all the compounds of At from which the hull is built are copies of like elements' compounds, so a missing competing phase is likelier than usual.", "Spin–orbit coupling, left out unless a result names it, is strong in At. In our r²SCAN tests it raised four astatides' formation energies by 0.2 eV per At atom, lowered KAtF₄'s by as much, and narrowed the astatides' gaps by up to 0.9 eV.", "Astatine has no stable isotope, so this crystal is radioactive.", "The gap in r²SCAN+rVV10 is typically 20 to 30% too narrow, by our tests.", "With spin–orbit coupling a gap in r²SCAN+rVV10 is usually too narrow, so it needn't be nearer the real one than the gap without."], "values": {"formation_energy_eV_per_atom": -1.411, "energy_above_hull_meV_per_atom": 0, "band_gap_eV": 3.99, "gap_is_direct": false, "least_direct_gap_eV": 4.01, "density_g_per_cm3": 3.49, "volume_Å3_per_atom": 12.17, "magnetic_order": "none", "formation_energy_with_spin_orbit_eV_per_atom": -1.391, "band_gap_with_spin_orbit_eV": 3.27, "least_direct_gap_with_spin_orbit_eV": 3.27, "dimensions_of_bonding": 1, "is_polar": false, "nearest_neighbours_Å": {"O–H": 0.96, "Al–O": 1.85, "H–At": 2.57}, "neighbours": {"Al": "6 O (2 at 1.85, 2 at 1.86 and 2 at 1.96 Å) [AlO₆ octahedron, angles 77 to 100°]", "O1": "1 H at 0.96 Å and 2 Al at 1.85 and 1.86 Å (Al–O–Al 103°)", "O2": "2 H at 0.98 Å (106° apart) and 1 Al at 1.96 Å", "H1, H2 and H3": "1 O at 0.96 to 0.98 Å", "At": "2 H at 2.57 Å (80° apart)"}, "shortest_distances_of_other_pairs_Å": {"Al–Al": 2.9}, "lowest_mixture_of_other_formulas": [{"formula": "Al(OH)3", "space_group": "P2_12_12_1", "share_of_atoms": 0.583, "formation_energy_eV_per_atom": -1.926, "structure_is_from": "the Materials Project"}, {"formula": "(H3O)At·2H2O", "space_group": "Cc", "share_of_atoms": 0.306, "formation_energy_eV_per_atom": -0.872, "structure_is_by_analogy": true}, {"formula": "H2", "space_group": "I4/mmm", "share_of_atoms": 0.056, "formation_energy_eV_per_atom": -0.004, "structure_is_from": "the Materials Project"}, {"formula": "At", "share_of_atoms": 0.056}], "energy_above_that_mixture_meV_per_atom": -20}, "structure": {"cell": {"a": 9.721, "b": 13.589, "c": 5.179, "beta": 121.34}, "sites": [["Al", "4e", 0, 0.0484, 0.25], ["O", "8f", 0.119, 0.0392, 0.6668], ["O", "8f", 0.1364, 0.1588, 0.2749], ["H", "8f", 0.0894, 0.2109, 0.1211], ["H", "8f", 0.2182, 0.0719, 0.8081], ["H", "8f", 0.2412, 0.1443, 0.3007], ["At", "4e", 0, 0.6439, 0.25]], "relaxed_in": "r²SCAN+rVV10", "before_relaxation": {"source": "a guess, made by putting other elements into another crystal's structure, with its cell estimated from like compounds, by learned potentials and a fit to DFT's volumes", "space_group": "C2/c", "cell": {"a": 9.642, "b": 14.098, "c": 5.272, "beta": 123.09}, "sites": [["Al", "4e", 0, 0.0449, 0.25], ["O", "8f", 0.1227, 0.0374, 0.6704], ["O", "8f", 0.1375, 0.1528, 0.2808], ["H", "8f", 0.0851, 0.2017, 0.1248], ["H", "8f", 0.2207, 0.0721, 0.8135], ["H", "8f", 0.2433, 0.1401, 0.3052], ["At", "4e", 0, 0.6532, 0.25]]}}, "notes_on_the_results": {"notes": ["Through its 6 O, Al shares edges with 2 Al. That count leaves out At.", "The strongest bonds, judged by their lengths, form chains and single At atoms, and the shortest contact between those is H–At at 2.57 Å. Between atoms other than H it is O–O at 3.33 Å.", "The formation energy is relative to fcc Al, O₂ molecules, H₂ molecules and solid At₂ (a calculated form, as the solid has never been made).", "The Al(OH)₃ in the mixture lies 12 meV per atom below a measured form, which is in space group P2_1/c (COD 1200016).", "The relaxed crystal is itself among the listed phases, one built by analogy with a form of AlO₄H₆I.", "No moments survive from a start with parallel spins.", "The band gap is indirect, from the zone-boundary point k = (0, 1, 0) to Γ. The least direct gap lies at Γ. Here k is in the reciprocal axes of the conventional cell."]}, "run_times": {"relaxation_and_ground_state": ["The learned potential PET-MAD, first guess at the structure, which DFT may not use (24 atoms): 13 s on 4 vCPUs (AMD EPYC).", "Our DFT code, r²SCAN+rVV10 single point (24 atoms, 45 k-points, spin-polarised): 21 s on 16 vCPUs (AMD EPYC).", "Our DFT code, r²SCAN+rVV10 single point (24 atoms, 24 k-points): 27 s on 4 vCPUs (Intel Xeon).", "Our DFT code, r²SCAN+rVV10 relaxation, unconverged (24 atoms, 45 k-points, 30 steps): 1.9 min on 16 vCPUs (AMD EPYC).", "Our DFT code, r²SCAN+rVV10 relaxation, 2 runs (24 atoms, 2 steps): 12 s (45 k-points) and 23 s (135 k-points) on 16 vCPUs.", "Our DFT code, r²SCAN+rVV10 single point with band energies, 2 runs (24 atoms, 45 k-points): 10 s (bands at 40 k-points) and 18 s (bands at 94 k-points) on 16 vCPUs.", "Our DFT code, r²SCAN+rVV10+SOC single point with band energies, 2 runs (24 atoms, 24 k-points): 26 s (bands at 11 k-points) and 2.9 min (with a search for the band edges over many further k-points) on 16 vCPUs (AMD EPYC).", "Together these used 1.8 vCPU-hours."]}}